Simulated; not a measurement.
{"formula": "GdGaGe2O7", "space_group": "P2_1/c", "property": "orbital make-up of the electronic states", "method": {"name": "r²SCAN, with Löwdin's projections of the states", "program": "our DFT code", "known_error": "In our tests on 61 crystals, our DFT code and VASP agreed within 0.05 eV on a centre and 1 point on a share nine times in ten, but another choice of orbitals often changes a share by 10 to 60% of itself, and typically moves a centre by 0.1 eV, or by 0.3 for an early metal's d and 0.7 for a metal's p."}, "notes": ["Our DFT code projects the states on free atoms' orbitals, made orthogonal by Löwdin's method, and our own script averages over energy, so counts and shares are approximate.", "A shell's centre is the mean energy of the middle 80% of its filled states, over all its element's atoms, and its marks are the means around their 10% and 90% points. Its count includes its share of the bonds, so a formally empty shell has one too.", "What a shell has below the lowest energy that is counted, as in the 2s bands of N, O and F, is left out, so its count can be short.", "r²SCAN puts Gd's filled 4f states about 3 eV too high, and its empty ones too low.", "Energies are from the valence-band top, and states are counted down to −12 eV, or −17 for Ga 4s and Ge 4s. A shell may have gaps between its marks, so its centre is a mean and needn't be a level. Weight in a distant band can pull a mark far out, and the centre too.", "The shares of the highest filled and the lowest empty state are means over any states that are degenerate with them. Those within 0.3 eV can differ, since a flatter band nearby can outweigh that state.", "The d shell of Gd is wide enough to take in part of the neighbours' states, so its weight in the filled states can be too high.", "These states are calculated without spin–orbit coupling, which would split Gd 4f.", "The remaining notes are on the crystal's structure and ground state.", "The gap in r²SCAN is typically 20 to 30% too narrow, by our tests.", "r²SCAN can choose the wrong magnetic order, or give one to a crystal that really has none."], "caution": "Some of these results are doubtful; see the notes after them.", "values": {"filled_shells": {"Gd 5d": {"electrons_per_atom": 1.1, "centre_eV": -2.6, "lower_mark_eV": -5.1, "upper_mark_eV": -0.9}, "Gd 4f": {"electrons_per_atom": 7.1, "centre_eV": -2.23, "lower_mark_eV": -2.6, "upper_mark_eV": -1.7}, "Ga 4s": {"electrons_per_atom": 0.5, "centre_eV": -5.93, "lower_mark_eV": -8.0, "upper_mark_eV": -3.0}, "Ga 4p": {"electrons_per_atom": 0.7, "centre_eV": -3.62, "lower_mark_eV": -6.0, "upper_mark_eV": -1.7}, "Ge 4s": {"electrons_per_atom": 0.6, "centre_eV": -7.04, "lower_mark_eV": -8.9, "upper_mark_eV": -4.5}, "Ge 4p": {"electrons_per_atom": 1.0, "centre_eV": -3.88, "lower_mark_eV": -5.7, "upper_mark_eV": -2.0}, "O 2p": {"electrons_per_atom": 5.0, "centre_eV": -2.26, "lower_mark_eV": -5.5, "upper_mark_eV": -0.4}}, "shares_within_0.3_eV_of_the_valence_band_top_percent": {"O 2p": 96, "Gd 4f": 1, "Ge 4p": 1, "Gd 5d": 1, "the rest": 2}, "shares_within_0.3_eV_of_the_conduction_band_bottom_percent": {"Ge 4s": 23, "Ga 4s": 14, "O 2p": 13, "Ge 4p": 1, "Ga 4p": 1, "Gd 4f": 1, "the rest": 47}, "shares_of_the_highest_filled_state_percent": {"O 2p": 97, "Gd 4f": 1, "Gd 5d": 1, "the rest": 1}, "shares_of_the_lowest_empty_state_percent": {"Ge 4s": 24, "Ga 4s": 14, "O 2p": 10, "Ge 4p": 1, "the rest": 52}, "other_spins_edge_below_the_valence_band_top_eV": 0.02, "other_spins_edge_above_the_conduction_band_bottom_eV": 0.06, "top_and_bottom_have_opposite_spins": false}, "structure": {"cell": {"a": 7.182, "b": 6.57, "c": 12.785, "beta": 117.65}, "sites": [["Gd", "4e", 0.2397, 0.1454, 0.4739], ["Ga", "4e", 0.2112, 0.1004, 0.7309], ["Ge", "4e", 0.2162, 0.6576, 0.4579], ["Ge", "4e", 0.2997, 0.5888, 0.7223], ["O", "4e", 0.011, 0.6616, 0.9231], ["O", "4e", 0.1509, 0.6881, 0.1868], ["O", "4e", 0.2103, 0.0526, 0.8736], ["O", "4e", 0.2172, 0.1109, 0.2805], ["O", "4e", 0.2557, 0.5008, 0.5793], ["O", "4e", 0.4115, 0.6726, 0.9801], ["O", "4e", 0.4286, 0.1225, 0.6903]], "relaxed_in": "r²SCAN", "starting_structure": "a calculated one from the Materials Project"}, "ground_state": {"method": "r²SCAN", "program": "our DFT code", "energy_above_hull_meV_per_atom": 2, "magnetic_order": "ferromagnetic", "kind_of_order_is_decided_in_this_method": false}, "notes_on_the_results": {"notes": ["The rest of the states lies in shells that aren't named, such as most elements' outer s, or in no orbital, as between the atoms. At the conduction-band bottom it is so large that the named shells are a poor description. Most metals' empty p shells aren't projected on, so their neighbours' counts and shares take in part of that weight.", "The remaining notes are on the crystal's structure and ground state.", "The magnetic order is undecided, since the lowest states are too close to rank with confidence."]}, "run_times": {"this_property": ["Our DFT code, r²SCAN single point with density of states (44 atoms, 48 k-points, 360-point k-mesh for the density of states, spin-polarised): 6.1 min on 16 vCPUs (AMD EPYC)."]}}